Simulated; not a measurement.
{"formula": "Ti11Ni4Zn9", "space_group": "Cmmm", "property": "orbital make-up of the electronic states", "method": {"name": "r²SCAN, with Löwdin's projections of the states", "program": "our DFT code", "known_error": "In our tests on 61 crystals, our DFT code and VASP agreed within 0.05 eV on a centre and 1 point on a share nine times in ten, but another choice of orbitals often changes a share by 10 to 60% of itself, and typically moves a centre by 0.1 eV, or by 0.3 for an early metal's d and 0.7 for a metal's p."}, "notes": ["Our DFT code projects the states on free atoms' orbitals, made orthogonal by Löwdin's method, and our own script averages over energy, so counts and shares are approximate.", "A shell's centre is the mean energy of the middle 80% of its filled states, over all its element's atoms, and its marks are the means around their 10% and 90% points. Its count includes its share of the bonds, so a formally empty shell has one too.", "In our tests against measurement (in arXiv:1505.05245 and arXiv:2007.11150), r²SCAN put the d states of Zn and Cd 1.6 to 3.2 eV too high.", "Energies are from the Fermi level, and states are counted down to −12 eV, or −17 for Ti 3d and Zn 3d. A shell may have gaps between its marks, so its centre is a mean and needn't be a level. Weight in a distant band can pull a mark far out, and the centre too.", "Densities of states are of both spins, and are converged to about 5%, except beside narrow peaks and in dips. Those at the Fermi level are averaged over about 0.1 eV, so beside a steep edge they take in its tail.", "The rest of the states lies in shells that aren't named, such as most elements' outer s, or in no orbital, as between the atoms. Most metals' empty p shells aren't projected on, so their neighbours' counts and shares take in part of that weight.", "The remaining notes are on the crystal's structure and ground state.", "r²SCAN can give a metal moments that are too large, or that the real one lacks, and can choose the wrong order."], "caution": "The crystal's structure or ground state is in some doubt; see the notes after the results.", "values": {"filled_shells": {"Ti 3d": {"electrons_per_atom": 3.1, "centre_eV": -1.76, "lower_mark_eV": -4.4, "upper_mark_eV": -0.4}, "Ni 3d": {"electrons_per_atom": 8.8, "centre_eV": -2.78, "lower_mark_eV": -3.6, "upper_mark_eV": -1.7}, "Zn 3d": {"electrons_per_atom": 9.9, "centre_eV": -7.32, "lower_mark_eV": -7.6, "upper_mark_eV": -7.0}}, "states_at_the_fermi_level_per_eV_per_atom": 0.61, "mean_states_per_eV_per_atom_in_ranges_from_the_fermi_level": {"−1.5 to 0 eV": 0.76, "−0.3 to 0 eV": 0.57, "0 to 0.3 eV": 0.66, "0 to 1.5 eV": 0.9}, "shares_at_the_fermi_level_percent": {"Ti 3d": 68, "Ni 3d": 10, "Zn 3d": 1, "the rest": 21}, "states_at_the_fermi_level_per_eV_per_atom_of_its_element": {"Ti 3d": 0.91, "Ni 3d": 0.35, "Zn 3d": 0.016}}, "structure": {"cell": {"a": 12.602, "b": 18.857, "c": 2.955}, "sites": [["Ti", "2a", 0, 0, 0], ["Ti", "4g", 0.3051, 0, 0], ["Ti", "4i", 0, 0.1575, 0], ["Ti", "4i", 0, 0.3703, 0], ["Ti", "8p", 0.2359, 0.1754, 0], ["Ni", "8q", 0.1509, 0.3994, 0.5], ["Zn", "2c", 0.5, 0, 0.5], ["Zn", "8q", 0.1025, 0.264, 0.5], ["Zn", "8q", 0.1468, 0.0703, 0.5]], "relaxed_in": "r²SCAN", "starting_structure": "a calculated one from the Alexandria database"}, "ground_state": {"method": "r²SCAN", "program": "our DFT code", "energy_above_hull_meV_per_atom": 3, "magnetic_order": "ferromagnetic", "kind_of_order_is_decided_in_this_method": false}, "notes_on_the_results": {"notes": ["Within 1.5 eV of the Fermi level the density of states, per eV and atom and averaged over about 0.1 eV, is highest (1.49) at the upper end of that range. Within 1.5 eV of the Fermi level it is lowest (0.54) at −0.15 eV.", "The remaining notes are on the crystal's structure and ground state.", "The magnetic order is undecided, since the lowest states are too close to rank with confidence."]}, "run_times": {"this_property": ["Our DFT code, r²SCAN single point with density of states (24 atoms, 192 k-points, 1,078-point k-mesh for the density of states, spin-polarised): 7.0 min on 16 vCPUs (Intel Xeon)."]}}